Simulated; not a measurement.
{"material": "β-Al₀.₇₅In₀.₅Ga₀.₇₅O₃/β-Al₀.₇₅Ga₁.₂₅O₃ on β-Al₁.₂₅In₀.₅Ga₀.₂₅O₃(010)", "family": "junctions of β-Ga₂O₃'s alloys", "design": {"substrate": "beta-Al1.25In0.5Ga0.25O3", "face": "010", "first": "beta-Al0.75In0.5Ga0.75O3", "second": "beta-Al0.75Ga1.25O3"}, "junction": "β-Al₀.₇₅In₀.₅Ga₀.₇₅O₃/β-Al₀.₇₅Ga₁.₂₅O₃ on β-Al₁.₂₅In₀.₅Ga₀.₂₅O₃(010)", "structure": "β-gallia", "substrate": "β-Al₁.₂₅In₀.₅Ga₀.₂₅O₃", "face": "(010)", "method": {"program": "dft", "version": "0.2.0 for most permittivities and relaxations of superlattices", "settings": "PAW at 520 eV. Each layer is relaxed in r²SCAN as a strained bulk crystal. Its band edges are those of a dielectric-dependent hybrid, which is PBE0 with its share of exact exchange set once to the inverse of the layer's electronic permittivity in r²SCAN. r²SCAN adds the shifts from a finer k-mesh and from spin–orbit coupling. The potentials at the atoms of an r²SCAN superlattice line up the two layers, whose middles are held while the interfaces relax, and the barriers are the mean of its two interfaces'."}, "check_against_measurements": {"summary": "The barrier for electrons was compared with 10 measured junctions of β-(Al,Ga)₂O₃ on β-Ga₂O₃ (Bhuiyan et al., 2020, 2021 and 2023; Wakabayashi et al., 2018), each a valence offset from photoemission plus measured gaps, with up to 52% Al, which was rounded to eighths. Its mean error was 0.07 eV in a value and 0.12 eV in a change between two junctions, but nine of the ten come from one laboratory and are uncertain by 0.15 to 0.2 eV, and four are on (100), which isn't offered here since its calculated value depends by up to 0.2 eV on where the alloy's cell is cut. The barrier for holes, on which the type of alignment rests, failed its check, and the face's effect, alloys with In or more Al, other substrates and the gaps are unchecked.", "properties": {"barrier for electrons": {"bar": "met", "least_change_taken_as_resolved": "0.2 eV"}}, "failed": {"barrier for holes": "an error in a change of 0.133 eV, against a bar of 0.06 and 0.125 for predicting no change"}}, "warnings": "An alloy is one small ordered cell, the interfaces are undoped, and the atoms don't vibrate. Whether a layer could be grown, or would relax its strain, separate or take another structure, is untested.", "definitions": "The barrier for electrons is the second layer's conduction edge less the first's, and that for holes is the first's valence edge less the second's. Of the four methods, the last is the result, and the only one that the check against measurements speaks of. The substrate only sets the lattice in the plane. Strain is positive under tension, against a lattice that in an alloy is interpolated linearly between calculated ones.", "barriers_from_the_first_layer_into_the_second_eV": {"r²SCAN": {"electrons": 0.686, "holes": -0.058}, "HSE06": {"electrons": 0.725, "holes": -0.037}, "dielectric-dependent hybrid": {"electrons": 0.756, "holes": -0.004}, "that hybrid with spin–orbit coupling": {"electrons": 0.756, "holes": -0.005}}, "calculated_alignment": "between straddling and staggered, as one barrier is under 0.1 eV", "layers": [{"material": "β-Al₀.₇₅In₀.₅Ga₀.₇₅O₃", "is_an_ordered_model_of_an_alloy": true, "strains_along_the_cell_vectors_in_the_plane_percent": [-0.8, -0.89], "principal_strains_in_the_plane_percent": [-0.93, -0.79], "strain_along_the_growth_percent": 0.74, "mean_bonds_A": {"In–O": 2.132, "Al–O": 1.971, "Al–O in tetrahedra": 1.796, "Ga–O in tetrahedra": 1.836}, "electronic_permittivity_r2scan": 3.52, "share_of_exact_exchange": 0.284, "orbitals_of_the_edges_r2scan": {"valence": {"O 2p": 0.987, "Ga 3d": 0.006}, "conduction": {"O 2s": 0.273, "O 2p": 0.11, "In 5s": 0.222, "In 5p": 0.016, "Al 3s": 0.091, "Al 3p": 0.006, "Ga 4s": 0.273, "Ga 4p": 0.008}}, "gap_eV": {"r²SCAN": 2.836, "HSE06": 3.905, "dielectric-dependent hybrid": 4.962, "that hybrid with spin–orbit coupling": 4.964}, "structure_before_relaxing_A": {"symbols": ["O", "O", "O", "O", "O", "O", "O", "O", "O", "O", "O", "O", "In", "In", "Al", "Al", "Al", "Ga", "Ga", "Ga"], "cell": [[5.796, 0.0, 0.0], [-2.772943, 12.023382, 0.0], [0.0, 0.0, 3.100022]], "positions": [[0.180024, 1.983858, 0.0], [2.783429, 2.080045, 0.0], [0.114192, 5.963597, 0.0], [2.908865, 6.059784, 0.0], [0.239628, 9.943337, 0.0], [2.843033, 10.039524, 0.0], [4.295336, 0.048094, 1.550011], [1.6261, 3.931646, 1.550011], [4.229504, 4.027833, 1.550011], [-1.206447, 7.995549, 1.550011], [1.396957, 8.091736, 1.550011], [-1.272279, 11.975288, 1.550011], [3.033255, 4.08795, 0.0], [-0.010198, 7.935432, 0.0], [1.376273, 1.923741, 1.550011], [1.646784, 10.099641, 1.550011], [4.358255, 1.082104, 0.0], [-1.335198, 10.941277, 0.0], [0.051273, 4.929586, 1.550011], [2.971784, 7.093795, 1.550011]]}, "structure_after_relaxing_A": {"symbols": ["O", "O", "O", "O", "O", "O", "O", "O", "O", "O", "O", "O", "In", "In", "Al", "Al", "Al", "Ga", "Ga", "Ga"], "cell": [[5.796, 0.0, 0.0], [-2.772943, 12.023382, 0.0], [0.0, 0.0, 3.106798]], "positions": [[0.152738, 1.775275, 0.0], [2.742515, 1.854864, 0.0], [0.150888, 5.848633, 0.0], [2.897768, 6.167472, 0.0], [0.332764, 10.15361, 0.0], [2.809182, 10.22287, 0.0], [4.324432, 0.103629, 1.553399], [1.48377, 3.692653, 1.553399], [4.325322, 3.921835, 1.553399], [-1.296319, 8.120615, 1.553399], [1.537604, 8.315399, 1.553399], [-1.295851, 11.981389, 1.553399], [2.966558, 4.004078, 0.0], [0.06934, 7.996837, 0.0], [1.290262, 1.764712, 1.553399], [1.695487, 10.283274, 1.553399], [4.337975, 0.994021, 0.0], [-1.326746, 11.00983, 0.0], [0.05393, 4.855236, 1.553399], [2.97895, 7.167585, 1.553399]]}}, {"material": "β-Al₀.₇₅Ga₁.₂₅O₃", "is_an_ordered_model_of_an_alloy": true, "strains_along_the_cell_vectors_in_the_plane_percent": [1.01, 2.09], "principal_strains_in_the_plane_percent": [0.75, 2.75], "strain_along_the_growth_percent": -1.53, "mean_bonds_A": {"Al–O": 1.946, "Ga–O": 2.0, "Ga–O in tetrahedra": 1.853}, "electronic_permittivity_r2scan": 3.47, "share_of_exact_exchange": 0.288, "orbitals_of_the_edges_r2scan": {"valence": {"O 2p": 0.984, "Ga 4p": 0.006}, "conduction": {"O 2s": 0.301, "O 2p": 0.054, "Al 3s": 0.13, "Ga 4s": 0.495, "Ga 4p": 0.018}}, "gap_eV": {"r²SCAN": 3.463, "HSE06": 4.592, "dielectric-dependent hybrid": 5.715, "that hybrid with spin–orbit coupling": 5.715}, "structure_before_relaxing_A": {"symbols": ["O", "O", "O", "O", "O", "O", "O", "O", "O", "O", "O", "O", "Al", "Al", "Al", "Ga", "Ga", "Ga", "Ga", "Ga"], "cell": [[5.796, 0.0, 0.0], [-2.772943, 12.023382, 0.0], [0.0, 0.0, 2.960129]], "positions": [[0.180024, 1.983858, 0.0], [2.783429, 2.080045, 0.0], [0.114192, 5.963597, 0.0], [2.908865, 6.059784, 0.0], [0.239628, 9.943337, 0.0], [2.843033, 10.039524, 0.0], [4.295336, 0.048094, 1.480064], [1.6261, 3.931646, 1.480064], [4.229504, 4.027833, 1.480064], [-1.206447, 7.995549, 1.480064], [1.396957, 8.091736, 1.480064], [-1.272279, 11.975288, 1.480064], [3.033255, 4.08795, 0.0], [-0.010198, 7.935432, 0.0], [1.376273, 1.923741, 1.480064], [1.646784, 10.099641, 1.480064], [4.358255, 1.082104, 0.0], [-1.335198, 10.941277, 0.0], [0.051273, 4.929586, 1.480064], [2.971784, 7.093795, 1.480064]]}, "structure_after_relaxing_A": {"symbols": ["O", "O", "O", "O", "O", "O", "O", "O", "O", "O", "O", "O", "Al", "Al", "Al", "Ga", "Ga", "Ga", "Ga", "Ga"], "cell": [[5.796, 0.0, 0.0], [-2.772943, 12.023382, 0.0], [0.0, 0.0, 2.945301]], "positions": [[0.241216, 1.978826, 0.0], [2.78107, 2.136449, -0.0], [0.103612, 6.003235, -0.0], [2.900401, 5.971961, -0.0], [0.199009, 9.883868, -0.0], [2.86177, 10.058627, 0.0], [4.302794, 0.05282, 1.47265], [1.629087, 3.901778, 1.47265], [4.181119, 4.049718, 1.47265], [-1.175854, 7.920814, 1.47265], [1.368455, 8.061212, 1.47265], [-1.25613, 12.072978, 1.47265], [2.994887, 4.094146, -0.0], [0.002418, 7.892404, 0.0], [1.421381, 1.945079, 1.47265], [1.61559, 10.10835, 1.47265], [4.389252, 1.144116, 0.0], [-1.333736, 10.978567, 0.0], [0.025551, 4.910043, 1.47265], [2.978677, 7.068825, 1.47265]]}}], "superlattice": {"thicknesses_A": {"β-Al₀.₇₅Ga₁.₂₅O₃": 10.3, "β-Al₀.₇₅In₀.₅Ga₀.₇₅O₃": 10.9}, "atoms_held": [2, 5, 9, 12, 16, 19, 22, 25, 29, 32, 36, 39, 44, 47, 50, 53, 58, 61, 64, 67, 71, 74, 78, 81, 85, 88, 93, 96, 100, 103, 107, 110, 113, 116, 121, 124, 127, 130, 135, 138], "structure_before_relaxing_A": {"symbols": ["O", "O", "O", "O", "O", "O", "O", "O", "O", "O", "O", "O", "O", "O", "O", "O", "O", "O", "O", "O", "O", "O", "O", "O", "O", "O", "O", "O", "O", "O", "O", "O", "O", "O", "O", "O", "O", "O", "O", "O", "O", "O", "Al", "Al", "Al", "Al", "Al", "Al", "Al", "Al", "Al", "Al", "Ga", "Ga", "Ga", "Ga", "Ga", "Ga", "Ga", "Ga", "Ga", "Ga", "Ga", "Ga", "Ga", "Ga", "Ga", "Ga", "Ga", "Ga", "O", "O", "O", "O", "O", "O", "O", "O", "O", "O", "O", "O", "O", "O", "O", "O", "O", "O", "O", "O", "O", "O", "O", "O", "O", "O", "O", "O", "O", "O", "O", "O", "O", "O", "O", "O", "O", "O", "O", "O", "O", "O", "In", "In", "In", "In", "In", "In", "In", "Al", "Al", "Al", "Al", "Al", "Al", "Al", "Al", "Al", "Al", "Ga", "Ga", "Ga", "Ga", "Ga", "Ga", "Ga", "Ga", "Ga", "Ga", "Ga"], "cell": [[5.796, 0.0, 0.0], [-2.772943, 12.023382, 0.0], [0.0, 0.0, 21.182346]], "positions": [[0.241216, 1.978826, 0.0], [0.241216, 1.978826, 2.945301], [0.241216, 1.978826, 5.890602], [0.241216, 1.978826, 8.835903], [2.78107, 2.136449, 2.945301], [2.78107, 2.136449, 5.890602], [2.78107, 2.136449, 8.835903], [0.103612, 6.003235, 0.0], [0.103612, 6.003235, 2.945301], [0.103612, 6.003235, 5.890602], [0.103612, 6.003235, 8.835903], [2.900401, 5.971961, 2.945301], [2.900401, 5.971961, 5.890602], [2.900401, 5.971961, 8.835903], [0.199009, 9.883868, 0.0], [0.199009, 9.883868, 2.945301], [0.199009, 9.883868, 5.890602], [0.199009, 9.883868, 8.835903], [2.86177, 10.058627, 2.945301], [2.86177, 10.058627, 5.890602], [2.86177, 10.058627, 8.835903], [4.302794, 0.05282, 1.47265], [4.302794, 0.05282, 4.417951], [4.302794, 0.05282, 7.363252], [1.629087, 3.901778, 1.47265], [1.629087, 3.901778, 4.417951], [1.629087, 3.901778, 7.363252], [1.629087, 3.901778, 10.308553], [4.181119, 4.049718, 1.47265], [4.181119, 4.049718, 4.417951], [4.181119, 4.049718, 7.363252], [-1.175854, 7.920814, 1.47265], [-1.175854, 7.920814, 4.417951], [-1.175854, 7.920814, 7.363252], [-1.175854, 7.920814, 10.308553], [1.368455, 8.061212, 1.47265], [1.368455, 8.061212, 4.417951], [1.368455, 8.061212, 7.363252], [1.516813, 0.049596, 1.47265], [1.516813, 0.049596, 4.417951], [1.516813, 0.049596, 7.363252], [1.516813, 0.049596, 10.308553], [2.994887, 4.094146, 0.0], [2.994887, 4.094146, 2.945301], [2.994887, 4.094146, 5.890602], [2.994887, 4.094146, 8.835903], [0.002418, 7.892404, 2.945301], [0.002418, 7.892404, 5.890602], [0.002418, 7.892404, 8.835903], [1.421381, 1.945079, 1.47265], [1.421381, 1.945079, 4.417951], [1.421381, 1.945079, 7.363252], [1.61559, 10.10835, 1.47265], [1.61559, 10.10835, 4.417951], [1.61559, 10.10835, 7.363252], [1.61559, 10.10835, 10.308553], [4.389252, 1.144116, 0.0], [4.389252, 1.144116, 2.945301], [4.389252, 1.144116, 5.890602], [4.389252, 1.144116, 8.835903], [-1.333736, 10.978567, 2.945301], [-1.333736, 10.978567, 5.890602], [-1.333736, 10.978567, 8.835903], [0.025551, 4.910043, 1.47265], [0.025551, 4.910043, 4.417951], [0.025551, 4.910043, 7.363252], [2.978677, 7.068825, 1.47265], [2.978677, 7.068825, 4.417951], [2.978677, 7.068825, 7.363252], [2.978677, 7.068825, 10.308553], [0.152738, 1.775275, 11.861953], [0.152738, 1.775275, 14.96875], [0.152738, 1.775275, 18.075548], [2.742515, 1.854864, 11.861953], [2.742515, 1.854864, 14.96875], [2.742515, 1.854864, 18.075548], [2.742515, 1.854864, 0.0], [0.150888, 5.848633, 11.861953], [0.150888, 5.848633, 14.96875], [0.150888, 5.848633, 18.075548], [2.897768, 6.167472, 11.861953], [2.897768, 6.167472, 14.96875], [2.897768, 6.167472, 18.075548], [2.897768, 6.167472, 0.0], [0.332764, 10.15361, 11.861953], [0.332764, 10.15361, 14.96875], [0.332764, 10.15361, 18.075548], [2.809182, 10.22287, 11.861953], [2.809182, 10.22287, 14.96875], [2.809182, 10.22287, 18.075548], [2.809182, 10.22287, 0.0], [4.324432, 0.103629, 10.308554], [4.324432, 0.103629, 13.415352], [4.324432, 0.103629, 16.52215], [4.324432, 0.103629, 19.628948], [1.48377, 3.692653, 13.415352], [1.48377, 3.692653, 16.52215], [1.48377, 3.692653, 19.628948], [4.325322, 3.921835, 10.308554], [4.325322, 3.921835, 13.415352], [4.325322, 3.921835, 16.52215], [4.325322, 3.921835, 19.628948], [-1.296319, 8.120615, 13.415352], [-1.296319, 8.120615, 16.52215], [-1.296319, 8.120615, 19.628948], [1.537604, 8.315399, 10.308554], [1.537604, 8.315399, 13.415352], [1.537604, 8.315399, 16.52215], [1.537604, 8.315399, 19.628948], [-1.295851, 11.981389, 13.415352], [-1.295851, 11.981389, 16.52215], [-1.295851, 11.981389, 19.628948], [2.966558, 4.004078, 11.861953], [2.966558, 4.004078, 14.96875], [2.966558, 4.004078, 18.075548], [0.06934, 7.996837, 11.861953], [0.06934, 7.996837, 14.96875], [0.06934, 7.996837, 18.075548], [0.06934, 7.996837, 0.0], [1.290262, 1.764712, 10.308554], [1.290262, 1.764712, 13.415352], [1.290262, 1.764712, 16.52215], [1.290262, 1.764712, 19.628948], [1.695487, 10.283274, 13.415352], [1.695487, 10.283274, 16.52215], [1.695487, 10.283274, 19.628948], [4.337975, 0.994021, 11.861953], [4.337975, 0.994021, 14.96875], [4.337975, 0.994021, 18.075548], [-1.326746, 11.00983, 11.861953], [-1.326746, 11.00983, 14.96875], [-1.326746, 11.00983, 18.075548], [-1.326746, 11.00983, 0.0], [0.05393, 4.855236, 10.308554], [0.05393, 4.855236, 13.415352], [0.05393, 4.855236, 16.52215], [0.05393, 4.855236, 19.628948], [2.97895, 7.167585, 13.415352], [2.97895, 7.167585, 16.52215], [2.97895, 7.167585, 19.628948]]}, "structure_after_relaxing_A": {"symbols": ["O", "O", "O", "O", "O", "O", "O", "O", "O", "O", "O", "O", "O", "O", "O", "O", "O", "O", "O", "O", "O", "O", "O", "O", "O", "O", "O", "O", "O", "O", "O", "O", "O", "O", "O", "O", "O", "O", "O", "O", "O", "O", "Al", "Al", "Al", "Al", "Al", "Al", "Al", "Al", "Al", "Al", "Ga", "Ga", "Ga", "Ga", "Ga", "Ga", "Ga", "Ga", "Ga", "Ga", "Ga", "Ga", "Ga", "Ga", "Ga", "Ga", "Ga", "Ga", "O", "O", "O", "O", "O", "O", "O", "O", "O", "O", "O", "O", "O", "O", "O", "O", "O", "O", "O", "O", "O", "O", "O", "O", "O", "O", "O", "O", "O", "O", "O", "O", "O", "O", "O", "O", "O", "O", "O", "O", "O", "O", "In", "In", "In", "In", "In", "In", "In", "Al", "Al", "Al", "Al", "Al", "Al", "Al", "Al", "Al", "Al", "Ga", "Ga", "Ga", "Ga", "Ga", "Ga", "Ga", "Ga", "Ga", "Ga", "Ga"], "cell": [[5.796, 0.0, 0.0], [-2.772943, 12.023382, 0.0], [0.0, 0.0, 21.182346]], "positions": [[0.240575, 1.901999, -0.068387], [0.244197, 1.975753, 2.926038], [0.241216, 1.978826, 5.890602], [0.250799, 1.912588, 8.860502], [2.779126, 2.123056, 2.950463], [2.78107, 2.136449, 5.890602], [2.780445, 2.101408, 8.820444], [0.1037, 5.845112, -0.053529], [0.101408, 5.986625, 2.921425], [0.103612, 6.003235, 5.890602], [0.124524, 6.031211, 8.84521], [2.870016, 5.93001, 2.96627], [2.900401, 5.971961, 5.890602], [2.885507, 5.944702, 8.848271], [0.300194, 10.101238, -0.1154], [0.210318, 9.899055, 2.933775], [0.199009, 9.883868, 5.890602], [0.213986, 9.916286, 8.83468], [2.859443, 10.113659, 2.933988], [2.86177, 10.058627, 5.890602], [2.850003, 10.117761, 8.868756], [4.316393, 0.083604, 1.429999], [4.302794, 0.05282, 4.417951], [4.304574, 0.064613, 7.379641], [1.619748, 3.860019, 1.453681], [1.629087, 3.901778, 4.417951], [1.624121, 3.895108, 7.359198], [1.569819, 3.809102, 10.222851], [4.148994, 4.031202, 1.492623], [4.181119, 4.049718, 4.417951], [4.187512, 4.05454, 7.329234], [-1.28621, 7.951878, 1.654646], [-1.175854, 7.920814, 4.417951], [-1.181752, 7.921165, 7.333974], [-1.237489, 7.997723, 10.134422], [1.440321, 8.110454, 1.591897], [1.368455, 8.061212, 4.417951], [1.373686, 8.065888, 7.347831], [1.518799, 0.039245, 1.451085], [1.516813, 0.049596, 4.417951], [1.520495, 0.03631, 7.366129], [1.506136, 0.001814, 10.353424], [2.96923, 4.020972, 0.033261], [2.985441, 4.061215, 2.967989], [2.994887, 4.094146, 5.890602], [2.988014, 4.043748, 8.768538], [0.010774, 7.907587, 2.996176], [0.002418, 7.892404, 5.890602], [0.022932, 7.941843, 8.767823], [1.413148, 1.905223, 1.432514], [1.421381, 1.945079, 4.417951], [1.418962, 1.915513, 7.376819], [1.677508, 10.175485, 1.424211], [1.61559, 10.10835, 4.417951], [1.620562, 10.139962, 7.376745], [1.670575, 10.197132, 10.387389], [4.37312, 1.106464, -0.103086], [4.392198, 1.137568, 2.92908], [4.389252, 1.144116, 5.890602], [4.383477, 1.126126, 8.886105], [-1.315585, 10.984532, 2.93774], [-1.333736, 10.978567, 5.890602], [-1.322914, 10.979445, 8.851497], [0.007714, 4.841841, 1.478042], [0.025551, 4.910043, 4.417951], [0.026826, 4.920456, 7.36934], [2.950659, 7.004199, 1.491246], [2.978677, 7.068825, 4.417951], [2.978126, 7.056613, 7.369522], [2.97655, 7.107714, 10.272664], [0.169949, 1.843046, 11.886398], [0.152738, 1.775275, 14.96875], [0.153782, 1.839626, 18.06914], [2.761436, 1.911123, 11.848535], [2.742515, 1.854864, 14.96875], [2.75264, 1.885857, 18.083128], [2.770742, 2.082024, -0.020415], [0.114761, 5.798667, 11.873519], [0.150888, 5.848633, 14.96875], [0.074039, 5.787744, 18.102572], [2.912736, 6.201496, 11.880922], [2.897768, 6.167472, 14.96875], [2.843251, 6.148769, 18.041875], [2.874706, 5.968686, -0.056493], [0.305532, 10.100914, 11.921704], [0.332764, 10.15361, 14.96875], [0.330293, 10.124653, 18.065781], [2.851525, 10.149252, 11.946939], [2.809182, 10.22287, 14.96875], [2.822395, 10.209941, 18.048262], [2.85728, 10.158046, -0.131228], [4.322349, 0.103837, 10.420098], [4.327795, 0.099564, 13.423095], [4.324432, 0.103629, 16.52215], [4.332373, 0.077694, 19.542008], [1.510876, 3.705655, 13.40627], [1.48377, 3.692653, 16.52215], [1.563284, 3.768362, 19.721693], [4.256997, 3.991694, 10.126094], [4.323396, 3.892996, 13.400309], [4.325322, 3.921835, 16.52215], [4.203545, 3.950598, 19.826155], [-1.288374, 8.114383, 13.404037], [-1.296319, 8.120615, 16.52215], [-1.350074, 8.049608, 19.617729], [1.43575, 8.146342, 10.193468], [1.509419, 8.297841, 13.402532], [1.537604, 8.315399, 16.52215], [1.514213, 8.253489, 19.628694], [-1.286179, 12.010204, 13.426235], [-1.295851, 11.981389, 16.52215], [-1.268083, 12.047941, 19.590903], [3.007955, 4.072231, 11.806097], [2.966558, 4.004078, 14.96875], [2.99281, 4.031349, 18.118562], [0.022781, 7.932688, 11.805544], [0.06934, 7.996837, 14.96875], [0.053749, 7.943449, 18.087943], [-0.009825, 7.947799, 0.011356], [1.372841, 1.855411, 10.379439], [1.305348, 1.799897, 13.440665], [1.290262, 1.764712, 16.52215], [1.357301, 1.849455, 19.583791], [1.677487, 10.254692, 13.44285], [1.695487, 10.283274, 16.52215], [1.682866, 10.233726, 19.563937], [4.357998, 1.048148, 11.919076], [4.337975, 0.994021, 14.96875], [4.351919, 1.02318, 18.043468], [-1.323044, 11.021538, 11.892004], [-1.326746, 11.00983, 14.96875], [-1.317476, 11.003798, 18.073363], [-1.322601, 11.040581, -0.070943], [0.045707, 4.877262, 10.273624], [0.055607, 4.832407, 13.428928], [0.05393, 4.855236, 16.52215], [0.013076, 4.778827, 19.660001], [2.971221, 7.187352, 13.430104], [2.97895, 7.167585, 16.52215], [2.934721, 7.069504, 19.638892]]}}, "run_times": ["r²SCAN relaxation of a strained layer in the DFT code, 2 runs (20 atoms): 30 to 32 s each on 16 vCPUs (AMD EPYC).", "r²SCAN bands and permittivity of a strained layer in the DFT code, 2 runs (20 atoms): 79 to 101 s each on 16 vCPUs (AMD EPYC).", "r²SCAN, HSE06, dielectric-dependent hybrid and spin–orbit levels of a strained layer in the DFT code, 2 runs (20 atoms): 84 to 135 s each on 16 vCPUs (AMD EPYC).", "r²SCAN relaxation of the superlattice (140 atoms): 116 s on 16 vCPUs (AMD EPYC)."]}